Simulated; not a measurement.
{"formula": "Cs2NaLaCl6", "space_group": "Fm-3m", "property": "dielectric response", "method": {"name": "r²SCAN perturbation theory for the field, and r²SCAN+rVV10 finite displacements for the vibrations, at 0 K", "program": "dft", "known_error": "In our tests against measurements, in r²SCAN, electronic permittivities of main-group and closed-shell compounds were typically 4% too high (65 crystals)."}, "notes": ["The indices and the reflectance, at normal incidence, hold well below the gap and above the vibrations, and the polarisability is by Clausius and Mossotti's relation.", "Tensors have x along a and y in the plane of a and b, and a Born tensor is that of the atom at its site's listed position, with a row for each direction of the field.", "The listed frequencies are harmonic, at Γ and transverse, with each degenerate set given once, and a negative one is imaginary. Stability away from Γ wasn't calculated.", "The remaining notes are on the crystal's structure and ground state.", "The gap of a halide in r²SCAN+rVV10 is typically 25 to 35% too narrow, by our tests."], "caution": "Some of these results are doubtful; see the notes after them.", "structure": {"cell": {"a": 10.897}, "sites": [["Cs", "8c", 0.25, 0.25, 0.25], ["Na", "4a", 0, 0, 0], ["La", "4b", 0.5, 0.5, 0.5], ["Cl", "24e", 0.2471, 0, 0]], "relaxed_in": "r²SCAN+rVV10", "starting_structure": "a calculated one from the Materials Project"}, "values": {"static_permittivity": null, "electronic_permittivity": 2.66, "ionic_permittivity": null, "refractive_index": 1.63, "principal_refractive_indices": [1.63, 1.63, 1.63], "birefringence": 0.0, "reflectance_below_the_gap": 0.057, "electronic_polarisability_Å3_per_formula_unit": 27.5, "static_permittivity_tensor": null, "electronic_permittivity_tensor": [[2.66, 0, 0], [0, 2.66, 0], [0, 0, 2.66]], "born_charges_e": [{"site": "Cs", "mean": 1.3}, {"site": "Na", "mean": 1.24}, {"site": "La", "mean": 3.54}, {"site": "Cl", "mean": -1.23, "tensor": [[-1.91, 0, 0], [0, -0.89, 0], [0, 0, -0.89]]}], "infrared_active_frequencies_cm-1": [44, 86, 191, 258], "permittivity_that_each_adds": null, "other_optical_frequencies_cm-1": [-31, 39, 59, 105, 229, 287], "highest_polar_longitudinal_frequency_cm-1": 295}, "ground_state": {"method": "r²SCAN+rVV10", "program": "dft", "energy_above_hull_meV_per_atom": 17, "magnetic_order": "none"}, "notes_on_the_results": {"notes": ["The static permittivity is too unsure to count as a result. A vibration at Γ is imaginary, at 31i cm⁻¹, so in r²SCAN+rVV10 the crystal would distort, unless zero-point motion or heat holds it. The ions' response holds only at a minimum. Moving the atoms along the vibration at 31i cm⁻¹ would lower the space group to I4/m, R-3 or C2/m, or further, depending on how its components are combined. As calculated, the static permittivity would be 9.80.", "The lowest optical vibration's kinetic energy is 100% Cl, and the highest one's 100% Cl.", "The structure's symmetry forbids piezoelectricity."]}, "run_times": {"this_property": ["r²SCAN+rVV10 finite-difference Γ-point phonons with their ground state (10 atoms, 3×3×3 k-mesh): 13 s on 16 vCPUs (AMD EPYC).", "r²SCAN DFPT permittivity and Born charges with their ground state (10 atoms, 3×3×3 k-mesh, further k-points of its own for the field's response): 22 s on 4 vCPUs (AMD EPYC).", "Together these used 4.9 vCPU-minutes."]}}